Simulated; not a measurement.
{"formula": "Ca2InN", "space_group": "Cmcm", "property": "surface energy and work function", "of": {"face": "(0 0 1)", "termination": "Ca2InN, with Ca2InN at 2.48 Å beneath it as cut"}, "method": {"name": "r²SCAN on a slab", "program": "dft", "known_error": "In our r²SCAN tests, work functions were 0.2 eV too low on average and up to 0.7 (37 faces of 16 crystals), and five elements' mean surface energies within 21% of measurement; compounds' are untested."}, "notes": ["The surface stress is rough: in our test on one face of a metal, it went from 0.8 to 1.9 N/m with the mesh and the thickness.", "The cut breaks 11.3 Ca–In (3.48 Å), 5.7 Ca–N (2.52 Å) and 2.8 In–In (2.93 Å) bonds per nm², for the two new faces together.", "The slab is bare and stoichiometric. A learned potential (PET-OMat) chose its cut and starting positions, from which r²SCAN relaxed it. A reconstruction may have been missed, and no other thickness was tried."], "structure": {"cell": {"a": 3.484, "b": 20.298, "c": 4.972}, "sites": [["Ca", "4c", 0, 0.1217, 0.25], ["Ca", "4c", 0, 0.281, 0.25], ["In", "4c", 0, 0.4617, 0.25], ["N", "4c", 0, 0.6995, 0.25]], "relaxed_in": "r²SCAN", "starting_structure": "a measured one from the Crystallography Open Database", "slab": {"atoms": 24, "thickness_A": 14.9, "surface_cell": {"a": 3.48, "b": 10.3, "gamma": 99.7}}}, "values": {"surface_energy_J_per_m2": 0.69, "work_function_eV": 3.33, "tensile_surface_stress_averaged_over_directions_N_per_m": 1.0, "outer_atoms_move_out_from_slab_middle_A": {"Ca": {"least": -0.06, "greatest": 0.12}, "In": 0.12, "N": -0.12}}, "ground_state": {"method": "r²SCAN", "program": "dft", "energy_above_hull_meV_per_atom": 0, "magnetic_order": "none"}, "run_times": {"this_property": ["The learned potential PET-OMat, first guess at the structure, which DFT may not use (8 atoms): 12 s on 4 vCPUs (Intel Xeon).", "The learned potential PET-OMat, screening and relaxations of candidate slabs, 4 runs (at most 112 atoms): from 33 s (1 face) to 3.3 min (14 faces) on 16 vCPUs (AMD EPYC), summing to 5.1 min.", "r²SCAN relaxation in a fixed cell, 5 runs (cell with vacuum): from 21 s (16 atoms, 88 k-points, 4 steps) to 74 s (32 atoms, 44 k-points, 5 steps) on 16 vCPUs (AMD EPYC), summing to 3.9 min.", "r²SCAN single point, 9 runs: from 19 s (8 atoms, 1,344 k-points) to 89 s (32 atoms, 96 k-points, cell with vacuum) on 16 vCPUs (AMD EPYC), summing to 5.9 min.", "Together these used 4.0 vCPU-hours.", "These runs were for 5 cuts of its faces together."]}}